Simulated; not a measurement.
{"formula": "BaPdF4", "space_group": "I4/mcm", "property": "Seebeck coefficient against doping and temperature", "of": {"carriers": "electrons"}, "method": {"name": "Boltzmann equation at a constant relaxation time, on HSE06's bands with spin–orbit coupling, as our own script fitted them to its levels and r²SCAN's", "program": "The DFT code and BoltzTraP2 26.3.1", "known_error": "In our only tests with gaps over 1 eV in r²SCAN, on three oxides and TiCoSb, whose gaps reach 2.2 eV, it fell short of all 14 measured coefficients, typically by a third."}, "notes": ["BoltzTraP2 interpolated the bands from 75 k-points that symmetry leaves distinct, and misses further points near the edges by about 1 meV.", "Each mass is that of one parabolic band with as many electrons and the same conductivity or Seebeck coefficient.", "The values without an axis are for grains of all orientations side by side.", "While one sign of carrier conducts, the coefficient depends on how the relaxation time changes with energy, and not on its length. The second set of values has scattering in proportion to the density of states, which in doped crystals missed measurements by more, nearly always falling short, and sometimes had the wrong sign.", "The highest power factor is sought among the dopings of 10¹⁷ to 10²¹ per cm³ that give the coefficient the carriers' own sign, and leave the Fermi level within 0.5 eV of the gap.", "Doping only moves the Fermi level in the static crystal's bands, which is crude at 10²¹ per cm³. Phonon drag and polarons are left out, and whether the crystal can be so doped or so heated isn't calculated.", "The remaining notes are on the crystal's structure and ground state.", "In our tests on compounds of Rh, Ir, Pd, Pt or Au with oxygen or a halogen, the gap in r²SCAN was typically 30 to 50% narrower than HSE06's, which may itself be too wide."], "structure": {"cell": {"a": 6.181, "c": 10.881}, "sites": [["Ba", "4a", 0, 0, 0.25], ["Pd", "4d", 0, 0.5, 0], ["F", "16l", 0.1611, 0.6611, 0.128]], "relaxed_in": "r²SCAN", "starting_structure": "a calculated one from the Materials Project"}, "values": {"net_doping_per_cm3": [1e+18, 1e+19, 1e+20, 1e+21], "seebeck_coefficient_microvolt_per_K": {"300 K": [-631, -434, -242, -91], "600 K": [-724, -526, -329, -144], "900 K": [-768, -569, -371, -177]}, "seebeck_coefficient_with_scattering_by_density_of_states_microvolt_per_K": {"300 K": [-570, -372, -183, -45], "600 K": [-661, -463, -267, -86], "900 K": [-712, -514, -316, -124]}, "seebeck_coefficient_by_axis_microvolt_per_K": {"a": {"300 K": [-632, -434, -242, -85], "600 K": [-719, -520, -324, -137], "900 K": [-760, -562, -364, -169]}, "c": {"300 K": [-630, -433, -242, -97], "600 K": [-728, -530, -334, -151], "900 K": [-774, -576, -378, -184]}}, "conductivity_over_relaxation_time_1e18_per_ohm_m_s": {"300 K": [0.015, 0.15, 1.4, 12], "600 K": [0.011, 0.11, 1.1, 9.6], "900 K": [0.0082, 0.082, 0.81, 7.0]}, "conductivity_over_relaxation_time_by_axis_1e18_per_ohm_m_s": {"a": {"300 K": [0.011, 0.11, 1.1, 8.8], "600 K": [0.0082, 0.082, 0.81, 6.8], "900 K": [0.0057, 0.057, 0.56, 4.8]}, "c": {"300 K": [0.022, 0.22, 2.2, 19], "600 K": [0.018, 0.18, 1.7, 15], "900 K": [0.013, 0.13, 1.3, 11]}}, "fermi_level_above_the_conduction_band_bottom_eV": {"300 K": [-0.13, -0.07, 0.0, 0.1], "600 K": [-0.32, -0.2, -0.08, 0.07], "900 K": [-0.54, -0.36, -0.18, 0.02]}, "conductivity_mass_in_electron_masses": {"300 K": [1.9, 1.9, 2.0, 2.3], "600 K": [2.5, 2.5, 2.5, 3.0], "900 K": [3.4, 3.5, 3.5, 4.0]}, "seebeck_mass_in_electron_masses": {"300 K": [2.9, 2.9, 3.0, 3.2], "600 K": [3.0, 3.0, 3.0, 2.9], "900 K": [2.8, 2.8, 2.8, 2.6]}, "highest_power_factor_over_relaxation_time_1e10_W_per_m_K2_s": {"300 K": 11, "600 K": 21, "900 K": 22}, "doping_at_that_power_factor_per_cm3": {"300 K": 5e+20, "600 K": 7e+20, "900 K": 9e+20}, "seebeck_coefficient_at_that_power_factor_microvolt_per_K": {"300 K": -129, "600 K": -173, "900 K": -190}, "gap_of_these_bands_eV": 3.75}, "ground_state": {"method": "r²SCAN", "program": "dft", "energy_above_hull_meV_per_atom": 0, "magnetic_order": "none"}, "notes_on_the_results": {"notes": ["The bands are r²SCAN's, corrected by a fit to HSE06's own levels at 41 k-points. Near the edges the fit misses a point that is left out of it by about 3 meV, on average.", "The bands have a gap of 3.75 eV, against a gap of 1.84 eV in r²SCAN with spin–orbit coupling.", "Within 0.3 eV of their bottom, the conduction bands have minima at the zone-boundary point k = (0.5, 0.5, 0) (2 valleys). Here k is in the reciprocal axes of the conventional cell. Valleys with a barrier of under 15 meV between them count as one."]}, "run_times": {"this_property": ["r²SCAN+SOC single point with band energies, 4 runs (12 atoms, 75 k-points): from 8 s (bands at 5 k-points) to 26 s (bands at 76 k-points) on 16 vCPUs (AMD EPYC), summing to 57 s.", "Gaussian-process model of a hybrid's correction to the bands, 3 runs: 1 to 2 s each on 4 vCPUs, summing to 4 s.", "HSE06+SOC single point with band energies, 2 runs (12 atoms, 16 k-points, light settings): 70 s (bands at 16 k-points) and 89 s (bands at 20 k-points) on 16 vCPUs (AMD EPYC).", "BoltzTraP2, band interpolation and Boltzmann transport (12 atoms, 10 bands, 75 irreducible k-points): 5 s on 4 vCPUs (Intel Xeon).", "BoltzTraP2, band interpolation and search for valleys (12 atoms, 10 bands, 75 irreducible k-points): 2 s on 4 vCPUs (Intel Xeon).", "Together these used 58 vCPU-minutes."]}}